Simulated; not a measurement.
{"formula": "AgZnInSe3", "space_group": "Cm", "property": "point defect", "of": {"defect": "In on Zn's site"}, "method": {"name": "r²SCAN+rVV10 supercell at one k-point, searched from several starting structures in PBEsol, corrected for its size, and set against HSE06's band edges", "program": "VASP 6.6.1, with our DFT code for the band edges and the permittivity, and pydefect 0.10.1 for the correction", "known_error": "This sort of defect wasn't checked systematically, but donors' levels deeper than 0.1 eV were 0.4 eV from measured ones on average, and anion vacancies' 0.6 eV; formation energies were 0.5 eV off for Schottky and Frenkel pairs, nearly all in halides, and a like calculation of neutral oxygen vacancies was 0.8 eV off."}, "notes": ["Charges from +1 to −1 were calculated, in a supercell of 48 atoms whose images lie 10.2 Å apart. There, at one mean-value k-point, away from Γ, VASP relaxed twelve defect structures with PBEsol, and then, with r²SCAN+rVV10, the best at each charge that the defect held. A relaxation stops, often at its first step in the second functional, once it is predicted to gain under 4 meV more in the first or 8 meV in the second, and that gain is counted. One that runs out of steps may have up to 50 meV left. The size correction (after Kumagai and Oba) uses a static permittivity of 9.7 to 10.5 by axis, from our DFT code's perturbation theory with r²SCAN. That functional gives this crystal a direct gap of only 0.42 eV, so the permittivity is a rough one, from a coarse k-mesh that avoids the points of high symmetry.", "Only the nearest neighbours are listed, so longer bonds may be left out.", "The remaining notes are on the crystal's structure and ground state.", "r²SCAN+rVV10 puts Cu's and Ag's filled d levels too high, so such a compound's gap is typically 0.6 to 1.1 eV too narrow, and can close."], "caution": "Some of these results are doubtful; see the notes after them.", "values": {"host_band_gap_eV": 0.95, "stable_charges": [1, 0], "transition_levels": [{"charges": "+1/0", "above_valence_band_eV": 0.94, "below_conduction_band_eV": 0.01, "kind": "shallow donor"}], "formation_energy_with_fermi_level_at_valence_band_top_eV": {"+1": -0.37, "0": 0.56}, "formation_energy_with_fermi_level_in_mid_gap_eV": 0.1, "growth_for_these_energies": {"favours_the_defect": "most", "chemical_potentials_from_elements_at_0_K_eV": {"In": -1.02, "Zn": -1.17}, "in_equilibrium_with": ["the phases into which the crystal would decompose, in its place", "elemental Ag", "solid ZnSe from the Materials Project", "solid AgInSe₂ from the Materials Project", "solid ZnIn₂Se₄ from the Materials Project"]}, "opposite_growth": {"chemical_potentials_from_elements_at_0_K_eV": {"In": -1.73, "Zn": -1.61}, "in_equilibrium_with": ["the phases into which the crystal would decompose, in its place", "solid ZnSe from the Materials Project", "solid AgInSe₂ from the Materials Project", "solid AgSe₂ (structure by analogy)", "solid Ag₂Se from the Materials Project"], "adds_to_formation_energy_eV": 0.27}}, "structure": {"cell": {"a": 13.861, "b": 4.132, "c": 5.985, "beta": 115.6}, "sites": [["Ag", "2a", 0, 0, 0], ["Zn", "2a", 0.3405, 0, 0.3465], ["In", "2a", 0.6696, 0, 0.6629], ["Se", "2a", 0.1792, 0, 0.9424], ["Se", "2a", 0.496, 0, 0.2661], ["Se", "2a", 0.8344, 0, 0.5642]], "relaxed_in": "r²SCAN+rVV10", "starting_structure": "a calculated one, made by putting other elements into a structure from the Materials Project or the Crystallography Open Database and relaxing it with the learned potential PET-OMat"}, "ground_state": {"method": "r²SCAN+rVV10", "program": "our DFT code", "energy_above_hull_meV_per_atom": 18, "magnetic_order": "none"}, "notes_on_the_results": {"notes": ["Aligned by the mean electrostatic potential, HSE06's valence-band top lies 0.36 eV below r²SCAN+rVV10's, and its conduction-band bottom 0.24 eV above r²SCAN+rVV10's, whose gap is 0.35 eV with the supercell's settings. Unless it is said below, a deep level stays put while those edges move, so its depth changes by that edge's shift.", "The level (+1/0) is shallow: no deeper state of its electron was found by a search that began in PBEsol, and a hydrogen-like model with a calculated band mass of 0.1 free-electron masses binds it by roughly 0.014 eV.", "At a charge of +1, it has 4 Se at 2.55 to 2.62 Å, where Zn had 4 Se at 2.40 to 2.48 Å.", "These energies put the crystal 18 meV per atom above its competing phases of other formulas, which is within the functional's error, so it is taken as level with them, which narrows the chemical potentials' range or fixes them.", "With the Fermi level at the valence-band top, the formation energy is 2.60 eV at a charge of −1. By these runs that charge is never stable, and in a larger cell the defect may not keep it.", "With the Fermi level less than 0.37 eV above the valence-band top its energy is below zero, so it would form until it had pushed the Fermi level back."]}, "run_times": {"this_property": ["Our DFT code, r²SCAN single point, 2 runs (6 atoms): 14 s (64 k-points) and 22 s (243 k-points) on 4 vCPUs (AMD EPYC).", "Our DFT code, r²SCAN single point with band energies (6 atoms, 144 k-points, bands at 283 k-points): 15 s on 16 vCPUs (AMD EPYC).", "Our DFT code, r²SCAN single point with band energies, 2 runs (6 atoms): 9 s (135 k-points, bands at 4 k-points) and 14 s (144 k-points, bands at 10 k-points) on 4 vCPUs (AMD EPYC).", "Our DFT code, HSE06 single point with band energies (6 atoms, 135 k-points, bands at 1 k-point): 85 s on 16 vCPUs (AMD EPYC).", "Our DFT code, HSE06 single point (6 atoms, 135 k-points): 72 s on 16 vCPUs (AMD EPYC).", "Our DFT code, r²SCAN DFPT permittivity and Born charges with their ground state (6 atoms, 48 k-points): 2.8 min on 4 vCPUs (AMD EPYC).", "Our DFT code, r²SCAN DFPT Γ-point phonons with their ground state (6 atoms, 48 k-points): 4.2 min on 16 vCPUs (AMD EPYC).", "pydefect, finite-size charge corrections, 15 runs: 2 to 3 s each on 4 vCPUs (AMD EPYC), summing to 31 s.", "Its runs, timed or not, include those on the perfect crystal, and any on an element, but not those behind its hull of competing phases."]}}